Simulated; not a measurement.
{"property": "formation energy and charge levels of a defect in a 2D semiconductor or insulator", "host": "monolayer GaSe (GaSe type)", "formula": "GaSe", "defect": "Ti on a site of Se", "symbol": "Ti_Se", "series": ["Atoms on a site of Se, in monolayer GaSe, with what is put in changing", "Monolayers with Ti on the site of an anion, with the host changing"], "method": "Plane-wave PAW DFT in our DFT code, on a free-standing monolayer that repeats only in its plane, with no symmetry and no vibrations. r²SCAN+rVV10 made 107 rough relaxations in a cell of 48 sites at one k-point, from different sites, remade bonds, random moves and net spins, and from the lowest neutral shapes among 120 relaxations in a learned potential. The search had no starts from the learned potential PET-MAD. In 3,051 other cases its starts gave a neutral form over 0.1 eV (4% of a typical gap) below the other first starts' in 1.0%, and such a form of another defect in 2.4%. That test covered only neutral states. r²SCAN+rVV10 relaxed the lowest few at each charge in the main cell of 144 sites at Γ, and HSE06, which has no dispersion here, relaxed the lowest few of those, and each charge's shape at the next. r²SCAN+rVV10 also tried HSE06's lowest. rev-vdW-DF2 relaxed only r²SCAN+rVV10's lowest, or failing that HSE06's. Each of these three functionals has its own lattice, which is held. Forces were brought under 0.025 eV/Å. The charges from −2 to +2 were tried. The screened hybrid is a single point on HSE06's structure. It is r²SCAN with a share of exact exchange that follows the sheet's calculated screening, from 13% at short range to 100% at long range. Spin–orbit coupling is only in the values that name it, which are single points with any moment along the normal. Each listed charge's lowest state in the main cell was tested by our DFT code's search for lower electronic states. A charged cell is corrected to a lone defect by our own form of the dielectric-slab correction (after Komsa and others, Phys. Rev. X 4, 031044), with r²SCAN+rVV10's static polarisabilities and the far atoms' potentials.", "lab_check_and_known_error": "This kind missed its lab check for levels, sites and ionisation energies, and passed it for the type of doping. The levels were measured by tunnelling in Mo and W dichalcogenides on substrates, while these sheets are free, and are themselves uncertain by 0.1 to 0.35 eV. With spin–orbit shifts added, HSE06's one-electron levels missed 21 measured depths by 0.30 eV on average (14% of the gap, against a mark of 10%), mostly by being shallower, and ordered 87% of clearly different pairs rightly. Its charge transition levels missed 12 by 0.29 eV (15%), the screened hybrid's by 0.27 (14%), and both ordered only 55% rightly. HSE06 had the measured type of doping in 24 of 26 cases, and the site, shape or spin in 10 of 14, some of them measured on thicker crystals, and two hosts' ionisation energies missed by 3% on average. Before doubtful measurements were set aside those were 25 of 29, 10 of 15 and, for three hosts, 6%. No formation energy was checked against a measurement. In r²SCAN+rVV10, and mostly in Mo and W dichalcogenides, a cell about twice as large moved formation energies and levels by 0.02 eV on average (under 1% of the mean energy or gap), though a shallow carrier's can move by 0.2. In that functional VASP repeated 49 formation energies to 0.02 eV on average (0.7% of their mean size), and 99 levels to under 0.01 eV (0.3% of the gap). In 59 cases from across this kind, a search with three times the starts found an HSE06 state that was over 0.1 eV lower (4% of a typical gap) at 10 of 195 charges, by up to 0.85 eV, though at none in a Mo or W dichalcogenide.", "definitions": "A defect counts as named while its guests stay near their sites and no other atom leaves its own by most of a bond. Other defects of the same atoms, such as swaps, weren't searched in full. Charge transition levels are thermodynamic, between the lowest shapes and spins found at each charge, and include the weakly screened energy of charging a sheet in vacuum. Of the band gaps, only the screened hybrid's and G₀W₀'s have that energy too, so a level just beyond another method's edge (a negative depth) can be inside a free sheet's gap. The screened hybrid's depths can be a few tenths of an eV too large, as its gap is mostly wider than G₀W₀'s and lacks spin–orbit coupling. A substrate or a dielectric would narrow the gap, and make donors and acceptors shallower. A carrier spreads over the cell if its mean weight on the outer half of the atoms is over 60% of that on all. A charge that is only such a carrier isn't counted, and a method that doesn't hold a charge has no value for its levels. A defect that is positive at mid-gap acts as a donor, and one that is negative as an acceptor, while a neutral one may still be a deep trap. There two charges are given where a level lies within 0.1 eV, and a neutral defect's spread carrier counts as given up. The screening length is 2π times the in-plane polarisability. One-electron levels are Kohn–Sham eigenvalues above that method's valence band, aligned by the far atoms with no charge correction. They're among the ten bands on either side of the last filled one, less those that spread over the cell. Without spin or spin–orbit coupling each holds two electrons. HSE06's solid reservoirs have r²SCAN+rVV10's cells, which are scaled to its own minimum unless they hold layers, chains or molecules. In a limit that is rich in one of the host's elements, the monolayer sets the other's, and no further compound is considered. A method in which the monolayer is unstable against its elements has no such limits. Heights count from the bent sheet, and nearest atoms are in Å from the defect's middle, with z along the normal. Moments are Hirshfeld's. A small v is a vacancy.", "notes": ["In HSE06 and r²SCAN+rVV10 neutral Ti_Se is metastable, since the same atoms are lower as another defect, which is described at the end. No barrier between them was calculated, and no other neutral value is of that form."], "host_values": {"lattice_constants_Å": {"HSE06": [3.776], "r²SCAN+rVV10": [3.751], "rev-vdW-DF2": [3.793]}, "bonds_in_HSE06_Å": {"Ga–Ga": [2.46], "Ga–Se": [2.47]}, "band_gap_eV": {"HSE06": 2.85, "screened hybrid": 3.74, "r²SCAN+rVV10": 2.59, "rev-vdW-DF2": 1.86, "r²SCAN+rVV10 with spin–orbit coupling": 2.57, "G₀W₀ from r²SCAN, on HSE06's structure": 3.68}, "valence_band_from_the_vacuum_eV": {"HSE06": -6.31, "screened hybrid": -6.79, "r²SCAN+rVV10": -6.08, "rev-vdW-DF2": -6.02, "r²SCAN+rVV10 with spin–orbit coupling": -6.06}, "static_screening_length_in_r²SCAN+rVV10_Å": 37.5, "carriers_trapped_by_the_perfect_sheet": {"about": "In the same cells and methods, the sheet with no defect was searched for a pair of holes or of electrons that traps itself, from joined atoms and broken bonds, and in HSE06 for a single carrier, from a few distortions. A positive depth means that they are lower trapped than in the band, and a negative one that the state is metastable. No barrier to trapping was calculated, and none of this was checked against a measurement.", "states": [{"carriers": "two electrons", "structure_in_HSE06": "One Ga lies 0.44 Å inwards and 0.91 Å sideways from a site of Ga, with 2 Ga at 2.42 and 2.65 Å and 2 Se at 2.49 Å. From it, that site's other neighbours are 1 Se at 3.48 Å. One Ga lies 0.45 Å inwards and 0.92 Å sideways from a site of Ga, with 2 Ga at 2.42 and 2.65 Å and 2 Se at 2.48 and 2.50 Å. From it, that site's other neighbours are 1 Se at 3.50 Å. Those two sites are 4.51 Å apart.", "transition": "(0/-2)", "below_the_conduction_band_eV": {"HSE06": -0.55, "screened hybrid": -0.11, "r²SCAN+rVV10": -0.57}}, {"carriers": "a hole", "structure_in_HSE06": "No bond is made or broken. The largest moment is 0.08 μB, on Se.", "transition": "(+1/0)", "above_the_valence_band_eV": {"HSE06": -0.27, "screened hybrid": 0.17}}, {"carriers": "two holes", "structure_in_HSE06": "Of the host's atoms, these have drawn apart: Ga–Ga from 2.46 to 4.26 Å.", "transition": "(+2/0)", "above_the_valence_band_eV": {"HSE06": -0.57, "screened hybrid": -0.21, "r²SCAN+rVV10": -0.91}}]}, "formation_energy_eV_per_formula_unit": {"HSE06": -1.42, "r²SCAN+rVV10": -1.26, "rev-vdW-DF2": -1.06}}, "formation_energy_when_neutral_eV": {"caution": "Some of these results are doubtful; see the notes after them.", "from hcp Ti and solid Se (P3_121)": {"HSE06": 3.87, "r²SCAN+rVV10": 4.1, "rev-vdW-DF2": 4.0}, "on the two limits": "They are lower bounds, since a guest's own compounds with the host's elements may form first, which can raise them by several eV.", "Ga-rich, with Ti from hcp Ti": {"HSE06": 2.45, "r²SCAN+rVV10": 2.84, "rev-vdW-DF2": 2.94}, "Se-rich, with Ti from hcp Ti": {"HSE06": 3.87, "r²SCAN+rVV10": 4.1, "rev-vdW-DF2": 4.0}, "notes_on_the_results": {"caution": ["At the charge 0 the same atoms were 0.7 eV lower as another defect, in HSE06, which isn't counted."]}}, "charge_with_the_Fermi_level_at_mid_gap": {"HSE06": "0", "screened hybrid": "0", "r²SCAN+rVV10": "0", "rev-vdW-DF2": "0"}, "charges_stable_within_the_gap": {"HSE06": [1, 0, -1], "screened hybrid": [1, 0, -1]}, "charge_transition_levels": [{"transition": "(+2/+1)", "caution": "Some of these results are doubtful; see the notes after them.", "from_the_vacuum_eV": {"HSE06": -6.95, "screened hybrid": -6.97, "r²SCAN+rVV10": -6.91, "rev-vdW-DF2": -6.88, "r²SCAN+rVV10 with spin–orbit coupling": -6.9}, "above_the_valence_band_eV": {"HSE06": -0.64, "screened hybrid": -0.18, "r²SCAN+rVV10": -0.82, "rev-vdW-DF2": -0.87, "r²SCAN+rVV10 with spin–orbit coupling": -0.84}, "below_the_conduction_band_eV": {"HSE06": 3.48, "screened hybrid": 3.92, "r²SCAN+rVV10": 3.41, "rev-vdW-DF2": 2.73, "r²SCAN+rVV10 with spin–orbit coupling": 3.41}, "notes_on_the_results": {"caution": ["In HSE06 and the screened hybrid the perfect sheet's own level for trapped holes is deeper than this one or within 0.2 eV of it, so in this step the defect holds them little better, if at all. At the charge +2 the same atoms were 0.4 eV lower as another defect, in HSE06, which isn't counted. At the charge +1 the same atoms were 0.5 eV lower as another defect, in r²SCAN+rVV10's rough search, which isn't counted."]}}, {"transition": "(+1/0)", "caution": "Some of these results are doubtful; see the notes after them.", "from_the_vacuum_eV": {"HSE06": -5.53, "screened hybrid": -5.61, "r²SCAN+rVV10": -5.59, "rev-vdW-DF2": -5.76, "r²SCAN+rVV10 with spin–orbit coupling": -5.58}, "above_the_valence_band_eV": {"HSE06": 0.78, "screened hybrid": 1.19, "r²SCAN+rVV10": 0.49, "rev-vdW-DF2": 0.26, "r²SCAN+rVV10 with spin–orbit coupling": 0.47}, "below_the_conduction_band_eV": {"HSE06": 2.07, "screened hybrid": 2.55, "r²SCAN+rVV10": 2.1, "rev-vdW-DF2": 1.6, "r²SCAN+rVV10 with spin–orbit coupling": 2.1}, "notes_on_the_results": {"caution": ["At the charge +1 the same atoms were 0.5 eV lower as another defect, in r²SCAN+rVV10's rough search, which isn't counted. At the charge 0 the same atoms were 0.7 eV lower as another defect, in HSE06, which isn't counted."]}}, {"transition": "(0/-1)", "caution": "Some of these results are doubtful; see the notes after them.", "from_the_vacuum_eV": {"HSE06": -4.08, "screened hybrid": -4.12, "r²SCAN+rVV10": -4.14, "rev-vdW-DF2": -4.48, "r²SCAN+rVV10 with spin–orbit coupling": -4.14}, "above_the_valence_band_eV": {"HSE06": 2.23, "screened hybrid": 2.67, "r²SCAN+rVV10": 1.94, "rev-vdW-DF2": 1.53, "r²SCAN+rVV10 with spin–orbit coupling": 1.92}, "below_the_conduction_band_eV": {"HSE06": 0.62, "screened hybrid": 1.07, "r²SCAN+rVV10": 0.65, "rev-vdW-DF2": 0.33, "r²SCAN+rVV10 with spin–orbit coupling": 0.65}, "notes_on_the_results": {"caution": ["At the charge 0 the same atoms were 0.7 eV lower as another defect, in HSE06, which isn't counted."]}}, {"transition": "(-1/-2)", "from_the_vacuum_eV": {"HSE06": -2.94, "screened hybrid": -2.9, "r²SCAN+rVV10": -3.0, "rev-vdW-DF2": -3.65, "r²SCAN+rVV10 with spin–orbit coupling": -3.0}, "above_the_valence_band_eV": {"HSE06": 3.37, "screened hybrid": 3.89, "r²SCAN+rVV10": 3.08, "rev-vdW-DF2": 2.36, "r²SCAN+rVV10 with spin–orbit coupling": 3.05}, "below_the_conduction_band_eV": {"HSE06": -0.53, "screened hybrid": -0.15, "r²SCAN+rVV10": -0.49, "rev-vdW-DF2": -0.5, "r²SCAN+rVV10 with spin–orbit coupling": -0.48}, "notes_on_the_results": {"caution": ["In HSE06 and the screened hybrid the perfect sheet's own level for trapped electrons is deeper than this one or within 0.2 eV of it, so in this step the defect holds them little better, if at all."]}}], "agreement_of_the_methods": "HSE06, r²SCAN+rVV10 and rev-vdW-DF2 agree on the sign of the formation energy from the elements, and span 0.23 eV, or 6% of the largest. HSE06, screened hybrid, r²SCAN+rVV10 and rev-vdW-DF2 agree on its charge at mid-gap. From the vacuum, the 4 functionals' (+2/+1) levels span 0.09 eV, or 3% of HSE06's gap. From the vacuum, the 4 functionals' (+1/0) levels span 0.23 eV, or 8% of HSE06's gap. From the vacuum, the 4 functionals' (0/-1) levels span 0.40 eV, or 14% of HSE06's gap. From the vacuum, the 4 functionals' (-1/-2) levels span 0.75 eV, or 26% of HSE06's gap.", "states": [{"charge": 2, "method": "HSE06", "net_spin_μB": 4, "structure": "One Ti lies 0.39 Å outwards and 1.11 Å sideways from a site of Se, with 2 Se at 2.72 Å and 3 Ga at 2.73 (×2) and 3.34 Å. The sheet bends by 0.2 Å across the cell.", "largest_moments_μB": ["Ti 2.37", "Ga 0.25", "Ga 0.25", "Ga 0.22", "Ga 0.09", "Se 0.07", "Se 0.07"], "Bader_charges_e": ["Ti +1.01"], "one_electron_levels_in_the_gap_eV": {"HSE06": ["2.41: up, empty, 46% on Ga, 28% on Ti, 26% on Se", "2.51: up, empty, 41% on Ga, 31% on Se, 28% on Ti", "2.55: up, empty, 47% on Ga, 27% on Ti, 26% on Se", "2.60: up, empty, 44% on Ti, 33% on Ga, 23% on Se", "2.63: up, empty, 45% on Ti, 32% on Ga, 23% on Se", "0.70: down, empty, 55% on Ga, 34% on Se, 12% on Ti", "1.71: down, empty, 54% on Ga, 27% on Se, 20% on Ti", "2.08: down, empty, 53% on Ga, 29% on Se, 17% on Ti", "2.69: down, empty, 50% on Ga, 44% on Se, 6% on Ti", "2.82: down, empty, 53% on Ga, 41% on Se, 6% on Ti"], "r²SCAN+rVV10 with spin–orbit coupling": ["0.07: filled", "0.25: empty", "1.06: empty", "1.47: empty", "1.66: empty", "1.88: empty", "2.09 (×2): empty", "2.19: empty", "2.37 (×2): empty", "2.40: empty", "2.45 (×2): empty", "2.51 (×2): empty"]}, "charge_correction_eV": 3.0, "nearest_atoms": ["Ti 0.48 -0.28 2.61", "Ga -2.14 1.23 1.20", "Se 3.12 0.29 2.27", "Se 1.31 -2.85 2.27", "Ga 1.46 1.59 0.88", "Ga -0.65 -2.06 0.88", "Ga 3.30 -1.91 1.11", "Se -2.29 3.45 2.29", "Se -4.13 0.25 2.29", "Se 1.42 3.54 2.29", "Se -2.36 -3.00 2.29"]}, {"charge": 1, "method": "HSE06", "net_spin_μB": 3, "structure": "One Ti lies 0.51 Å outwards and 1.10 Å sideways from a site of Se, with 3 Ga at 2.69 (×2) and 3.14 Å and 2 Se at 2.72 Å. Around a taken site of Se, Ga–Ga has closed from 3.78 to 3.19 Å and Ga–Ga has closed from 3.78 to 3.21 Å. The sheet bends by 0.2 Å across the cell.", "largest_moments_μB": ["Ti 2.17", "Ga 0.18", "Ga 0.18", "Se 0.07", "Se 0.07"], "Bader_charges_e": ["Ti +1.06"], "one_electron_levels_in_the_gap_eV": {"HSE06": ["0.08: up, filled, 57% on Se, 37% on Ga, 6% on Ti", "2.53: up, empty, 38% on Ga, 33% on Ti, 29% on Se", "2.59: up, empty, 46% on Ga, 27% on Se, 27% on Ti", "2.68: up, empty, 51% on Ga, 33% on Se, 16% on Ti", "2.76: up, empty, 41% on Ga, 30% on Ti, 29% on Se", "2.84: up, empty, 41% on Ti, 35% on Ga, 24% on Se", "0.17: down, filled, 50% on Se, 45% on Ga, 5% on Ti", "1.53: down, empty, 54% on Ga, 29% on Se, 17% on Ti", "2.13: down, empty, 52% on Ga, 30% on Se, 18% on Ti", "2.73: down, empty, 48% on Ga, 43% on Se, 9% on Ti"], "r²SCAN+rVV10 with spin–orbit coupling": ["0.09: filled", "0.13: filled", "0.25: filled", "1.04: empty", "1.64: empty", "1.87: empty", "2.03: empty", "2.15: empty", "2.22: empty", "2.30: empty", "2.40: empty", "2.43: empty", "2.46: empty", "2.50: empty", "2.55: empty"]}, "charge_correction_eV": 0.78, "nearest_atoms": ["Ti 0.48 -0.28 2.74", "Ga -1.90 1.10 1.22", "Ga 1.25 1.52 0.90", "Ga -0.69 -1.85 0.90", "Se 3.09 0.30 2.25", "Se 1.29 -2.83 2.25", "Se -4.06 0.25 2.29", "Se -2.25 3.40 2.29", "Ga 3.29 -1.90 1.12", "Se 1.41 3.53 2.28", "Se -2.35 -2.99 2.28"], "next_states_found": [{"higher_by_eV": {"HSE06": 0.15}, "net_spin_μB": 1, "structure": "One Ti lies 0.42 Å outwards and 1.25 Å sideways from a site of Se, with 2 Se at 2.61 Å and 3 Ga at 2.62 (×2) and 3.25 Å. Around a taken site of Se, Ga–Ga has closed from 3.78 to 3.07 Å (×2). The sheet bends by 0.1 Å across the cell."}, {"higher_by_eV": {"HSE06": 0.24}, "net_spin_μB": 3, "structure": "One Ti lies 0.61 Å outwards and 0.99 Å sideways from a site of Se, with 3 Ga at 2.61, 2.95 and 2.97 Å and 2 Se at 2.81 and 2.85 Å. Around a taken site of Se, Ga–Ga has closed from 3.78 to 3.02 Å. The sheet bends by 0.2 Å across the cell."}]}, {"charge": 0, "method": "HSE06", "net_spin_μB": 2, "structure": "One Ti lies 0.42 Å outwards and 1.13 Å sideways from a site of Se, with 3 Ga at 2.59 (×2) and 2.94 Å and 2 Se at 2.69 Å. Around a taken site of Se, Ga–Ga has closed from 3.78 to 2.89 Å (×2).", "largest_moments_μB": ["Ti 1.78"], "Bader_charges_e": ["Ti +1.11"], "one_electron_levels_in_the_gap_eV": {"HSE06": ["0.10: up, filled, 68% on Ti, 19% on Se, 13% on Ga", "0.17: up, filled, 46% on Se, 31% on Ga, 23% on Ti", "0.20: up, filled, 40% on Ti, 34% on Se, 27% on Ga", "0.32: up, filled, 39% on Ga, 31% on Ti, 29% on Se", "2.68: up, empty, 42% on Ga, 35% on Se, 23% on Ti", "2.71: up, empty, 50% on Ga, 30% on Se, 20% on Ti", "0.22: down, filled, 55% on Se, 42% on Ga", "0.75: down, filled, 50% on Ga, 31% on Se, 19% on Ti", "2.29: down, empty, 51% on Ga, 31% on Se, 18% on Ti"], "r²SCAN+rVV10 with spin–orbit coupling": ["0.17: filled", "0.21: filled", "0.27: filled", "0.39: filled", "0.66 (×2): filled", "1.80: empty", "2.16: empty", "2.21: empty", "2.41: empty", "2.46 (×2): empty", "2.55: empty"]}, "nearest_atoms": ["Ti -0.49 -0.28 2.68", "Ga 1.74 1.01 1.27", "Ga -1.08 1.60 1.00", "Ga 0.85 -1.73 1.00", "Se -1.27 -2.82 2.28", "Se -3.08 0.31 2.28", "Ga -3.25 -1.87 1.15", "Se 4.06 0.24 2.31", "Se 2.24 3.40 2.31"], "next_states_found": [{"higher_by_eV": {"HSE06": 0.26}, "net_spin_μB": 2, "structure": "One Ti lies 0.83 Å from the sheet's middle plane, with 6 Ga at 2.41 (×2), 2.76 (×2), 2.88 and 3.07 Å and 2 Se at 2.83 Å. A site of Se is empty, and around it Ga–Ga is 2.90 (×2) and 4.15 Å, against 3.78 Å in the perfect sheet."}]}, {"charge": -1, "method": "HSE06", "net_spin_μB": 1, "structure": "One Ti lies 0.43 Å outwards and 1.08 Å sideways from a site of Se, with 3 Ga at 2.53 (×2) and 2.74 Å and 2 Se at 2.77 Å. Around a taken site of Se, Ga–Ga has closed from 3.78 to 2.95 Å (×2).", "largest_moments_μB": ["Ti 1.27", "Ga -0.08"], "Bader_charges_e": ["Ti +1.10"], "one_electron_levels_in_the_gap_eV": {"HSE06": ["0.09: up, filled, 64% on Se, 36% on Ga", "0.42: up, filled, 52% on Se, 43% on Ga", "0.52: up, filled, 80% on Ti, 12% on Se, 8% on Ga", "0.65: up, filled, 41% on Ga, 32% on Ti, 27% on Se", "0.77: up, filled, 49% on Ti, 30% on Ga, 21% on Se", "2.79: up, empty, 43% on Ga, 40% on Se, 17% on Ti", "0.09: down, filled, 64% on Se, 36% on Ga", "0.41: down, filled, 53% on Se, 44% on Ga", "0.91: down, filled, 49% on Ga, 30% on Se, 21% on Ti", "1.41: down, filled, 48% on Ga, 28% on Se, 25% on Ti"], "r²SCAN+rVV10 with spin–orbit coupling": ["0.09 (×2): filled", "0.39 (×2): filled", "0.63: filled", "0.83: filled", "0.89: filled", "1.13: filled", "1.31: filled", "2.36: empty", "2.51: empty", "2.56 (×2): empty"]}, "charge_correction_eV": 0.68, "nearest_atoms": ["Ti 0.47 -0.27 2.71", "Ga -1.69 0.98 1.59", "Ga -0.67 -1.72 0.97", "Ga 1.15 1.44 0.97", "Se 3.17 0.23 2.37", "Se 1.38 -2.86 2.37", "Ga 3.28 -1.90 1.17", "Se -4.15 0.21 2.39", "Se -2.26 3.49 2.39", "Se 1.46 3.56 2.30", "Se -2.35 -3.04 2.31"], "next_states_found": [{"higher_by_eV": {"HSE06": 0.09}, "net_spin_μB": 1, "structure": "One Ti lies 1.32 Å inwards and 1.39 Å sideways from a site of Se, with 6 Ga at 2.40 (×2), 2.69 (×2), 2.85 and 3.05 Å and 2 Se at 2.79 Å. Around a taken site of Se, Ga–Ga has closed from 3.78 to 2.89 Å and Ga–Ga has closed from 3.78 to 2.90 Å."}, {"higher_by_eV": {"HSE06": 0.39}, "net_spin_μB": 3, "structure": "One Ti lies 0.48 Å outwards and 1.07 Å sideways from a site of Se, with 3 Ga at 2.60 (×2) and 2.73 Å and 2 Se at 2.79 Å. Around a taken site of Se, Ga–Ga has closed from 3.78 to 2.81 Å. Of the host's atoms, these have drawn together: Ga–Ga from 3.78 to 2.80 Å."}]}, {"charge": -2, "method": "HSE06", "net_spin_μB": 0, "structure": "One Ga lies 0.78 Å outwards and 0.73 Å sideways from a site of Ga, with 1 Se at 2.38 Å, 1 Ti at 2.38 Å and 1 Ga at 2.89 Å. From it, that site's other neighbours are 1 Se at 2.94 Å and 1 Ga at 3.16 Å. One Ga lies 0.78 Å outwards and 0.73 Å sideways from a site of Ga, with 1 Se at 2.38 Å, 1 Ti at 2.38 Å and 1 Ga at 2.89 Å. From it, that site's other neighbours are 1 Se at 2.95 Å and 1 Ga at 3.16 Å. One Ti lies 1.19 Å inwards and 1.37 Å sideways from a site of Se, with 6 Ga at 2.38 (×2), 2.64 (×2), 2.82 and 3.15 Å and 2 Se at 2.82 Å.", "Bader_charges_e": ["Ga +0.24", "Ga +0.23", "Ti +1.09"], "one_electron_levels_in_the_gap_eV": {"HSE06": ["0.06: filled, 63% on Se, 36% on Ga", "0.17: filled, 63% on Se, 35% on Ga", "0.31: filled, 55% on Se, 37% on Ga, 8% on Ti", "0.57: filled, 42% on Ga, 39% on Se, 19% on Ti", "1.21: filled, 43% on Ga, 31% on Se, 27% on Ti", "1.65: filled, 45% on Ga, 37% on Ti, 18% on Se"], "r²SCAN+rVV10 with spin–orbit coupling": ["0.08 (×2): filled", "0.19 (×2): filled", "0.33 (×2): filled", "0.58 (×2): filled", "1.20 (×2): filled", "1.66 (×2): filled"]}, "charge_correction_eV": 2.93, "nearest_atoms": ["Ga -1.99 -0.16 2.03", "Ga 1.99 -0.16 2.03", "Ti 0.00 0.84 1.19", "Ga 0.00 -1.97 0.97", "Ga -1.44 0.55 -1.00", "Ga 1.44 0.55 -1.00", "Se 4.19 -0.78 2.71", "Se -4.19 -0.77 2.71", "Se 1.73 2.76 2.33", "Se -1.73 2.76 2.33", "Ga 0.00 4.00 1.14", "Ga 3.85 -2.79 1.27", "Ga -3.85 -2.79 1.27", "Se 1.79 -3.63 2.26", "Se -1.80 -3.62 2.27", "Ga -3.68 3.75 1.22", "Ga 3.67 3.75 1.22"], "next_states_found": [{"higher_by_eV": {"HSE06": 0.13}, "net_spin_μB": 2, "structure": "One Ga lies 0.63 Å outwards and 0.84 Å sideways from a site of Ga, with 1 Ti at 2.66 Å, 3 Ga at 2.70 and 2.89 (×2) Å and 2 Se at 2.78 Å. One Ti lies 0.54 Å outwards and 1.13 Å sideways from a site of Se, with 3 Ga at 2.55 (×2) and 2.66 Å and 2 Se at 2.82 Å. Those two sites are 2.47 Å apart."}]}], "lowest_neutral_shapes_of_the_search": [{"method": "r²SCAN+rVV10, roughly, in the small cell", "above_the_lowest_eV": 0.0, "net_spin_μB": 2, "structure": "One Ti lies 0.42 Å outwards and 1.13 Å sideways from a site of Se, with 3 Ga at 2.58 (×2) and 2.92 Å and 2 Se at 2.69 Å. Around a taken site of Se, Ga–Ga has closed from 3.75 to 2.87 Å (×2)."}, {"method": "r²SCAN+rVV10, roughly, in the small cell", "above_the_lowest_eV": 0.21, "net_spin_μB": 2, "structure": "One Ti lies 0.88 Å from the sheet's middle plane, with 6 Ga at 2.40 (×2), 2.75, 2.77, 2.94 and 3.07 Å and 2 Se at 2.77 and 2.79 Å. A site of Se is empty, and around it Ga–Ga is 2.86, 2.88 and 4.13 Å, against 3.75 Å in the perfect sheet."}, {"method": "r²SCAN+rVV10, roughly, in the small cell", "above_the_lowest_eV": 0.37, "net_spin_μB": 0, "structure": "One Ti lies 0.48 Å outwards and 1.04 Å sideways from a site of Se, with 3 Ga at 2.38 and 2.72 (×2) Å and 2 Se at 2.70 Å. Around a taken site of Se, Ga–Ga has closed from 3.75 to 3.08 Å, Ga–Ga has closed from 3.75 to 3.16 Å and Ga–Ga has closed from 3.75 to 3.17 Å. The sheet bends by 0.1 Å across the cell."}, {"method": "r²SCAN+rVV10, roughly, in the small cell", "above_the_lowest_eV": 0.38, "net_spin_μB": 0, "structure": "One Ti lies 1.37 Å inwards and 1.34 Å sideways from a site of Se, with 6 Ga at 2.39 (×2), 2.68, 2.70, 2.79 and 3.11 Å and 2 Se at 2.74 and 2.81 Å. Around a taken site of Se, Ga–Ga has closed from 3.75 to 2.91 Å and Ga–Ga has closed from 3.75 to 2.92 Å."}], "the_same_neutral_atoms_as_another_defect": {"lower_by_eV": {"HSE06": 0.74, "r²SCAN+rVV10": 0.79}, "method": "HSE06", "net_spin_μB": 0, "structure": "One Ti lies 2.46 Å inwards from a site of Se, with 6 Ga at 2.51 (×3) and 2.60 (×3) Å and 1 Se at 2.72 Å. Of the host's atoms, these have drawn apart: Ga–Ga from 2.46 to 2.97 Å (×3)."}, "run_times": ["r²SCAN+rVV10 single point in our DFT code (48 atoms): 17 s on 4 vCPUs (AMD EPYC).", "r²SCAN+rVV10 rough relaxations of the search, up to eight in turn, in our DFT code, 24 runs (48 atoms): 54 to 2,796 s each on 4 vCPUs (AMD EPYC 9755).", "relaxations with a learned potential, and not DFT (48 atoms): 3 s on one shared H100.", "r²SCAN+rVV10 single point in our DFT code, 7 runs (144 atoms): 64 to 342 s each on 16 vCPUs (AMD EPYC, AMD EPYC 9755).", "r²SCAN+rVV10 relaxation in our DFT code, 16 runs (144 atoms): 164 to 894 s each on 16 vCPUs (AMD EPYC 9755, Intel Xeon 6975P-C, Intel Xeon Platinum 8488C).", "HSE06 single point in our DFT code (144 atoms): 14 s on one H200.", "HSE06 relaxation in our DFT code, 21 runs (144 atoms): 20 to 72 s each on one H100.", "r²SCAN+rVV10 search for a lower electronic state in our DFT code, 8 runs (144 atoms): 590 to 2,592 s each on 16 vCPUs (AMD EPYC 9755).", "HSE06 search for a lower electronic state in our DFT code, 7 runs (144 atoms): 53 to 85 s each on one H100.", "screened hybrid single point in our DFT code (144 atoms): 48 s on one H200.", "screened hybrid single point with a search for a lower electronic state in our DFT code, 5 runs (144 atoms): 102 to 211 s each on one H100.", "rev-vdW-DF2 single point in our DFT code (144 atoms): 47 s on 16 vCPUs (AMD EPYC).", "rev-vdW-DF2 relaxation with a search for a lower electronic state in our DFT code, 5 runs (144 atoms): 303 to 701 s each on 16 vCPUs (AMD EPYC 9755).", "r²SCAN+rVV10 spin–orbit single point in our DFT code (144 atoms): 16 s on one H200.", "r²SCAN+rVV10 spin–orbit single point with a search for a lower electronic state in our DFT code, 5 runs (144 atoms): 29 to 110 s each on one H100."]}